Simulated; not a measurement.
{"series": "Crystals of Zn with 2 ligands bound by 1 C", "what_changes": "the ligands, or the crystal's form", "about": "These values are gathered from the members' own records, and the series may have further members that aren't given here. A pair of members is compared in the methods that have both. The methods disagree on it if two put it in opposite orders, each by more than any stated margin, and it's otherwise too close to tell if one is within that margin. Signs are counted likewise. A percentage is null where the mean size is within the margin. Agreement between methods doesn't show that they're right.", "quantities": [{"quantity": "the static energy of sublimation, in kJ/mol", "methods_and_checks": ["Plane-wave PAW DFT in VASP 6.6.1, at 520 eV, without spin–orbit coupling. rev-vdW-DF2 relaxed the crystal, with its cell and in its starting symmetry unless a mode at Γ proved clearly unstable, and the free molecule. r²SCAN-D4, r²SCAN+rVV10 and, in all but the dearest crystals, PBE0-D4 are single points on those structures. The compound is taken to stay this crystal and to evaporate whole: melting, other crystal forms, the loss of a ligand and decomposition weren't calculated, so a value doesn't show that it can be sublimed. In a check against measurements, rev-vdW-DF2 met our marks for enthalpies and temperatures, but missed our mark for changes between like compounds. They're mostly halides, carbonyls, cyclopentadienyls and β-diketonates, with no amide or alkoxide. Some vibrations, single points and gases' shapes were redone after its first scores. On 69 measured crystals the enthalpy's mean error was 13% in rev-vdW-DF2, 13% in r²SCAN-D4, 19% in r²SCAN+rVV10 and 11% in PBE0-D4, with biases of +8%, +3%, +17% and +3%. Part of that is the measurements', as two of one compound differ by 13% on average, in the 39 that have several. In rev-vdW-DF2 the change between 92 like pairs was off by 14 kJ/mol (81% of its mean size), with the right sign in 40 of the 53 changes of 10 kJ/mol or more. On 29, the kelvins at which a measured pressure is reached were off by 8%, 12%, 8% and 12%, in that order of methods, and the pressures by a mean 1.0, 1.6, 1.0 and 1.7 powers of ten. For the 16 metal-organics, hypothetical packings included, log10 of the calculated pressure over the measured one averaged +1.2, +1.9, +0.1 and +2.4, and 9 M(acac)3's entropies of sublimation were 12 to 20% too high, which r²SCAN+rVV10's high enthalpies offset. Hypothetical packings were off by 24% in 25 enthalpies and 15% in 6 temperatures, in rev-vdW-DF2. The worst temperature, ZrBr4's, was off by -44%."], "members": [{"member": "Zn(Me)2 (Me is [CH3-]) in P2_1/c, COD 1543061", "note": "Free Zn(Me)2 has 1 mode under 15 cm⁻¹ in size. Unless it's only a group's turning, such a mode swings too far in the harmonic model, and each may overstate the pressure two to four times.", "rev-vdW-DF2": 41.7, "r²SCAN-D4": 49.8, "r²SCAN+rVV10": 54.1, "PBE0-D4": 44.4}, {"member": "Zn(Et)2 (Et is C[CH2-]) in I4_1md, COD 1543059", "rev-vdW-DF2": 65.7, "r²SCAN-D4": 72.2, "r²SCAN+rVV10": 79.7, "PBE0-D4": 63.7}, {"member": "Zn(C4H7)2 (C4H7 is [CH-]=C(C)C) in P2_1, COD 4110523", "note": "Its crystal is joined without end, and has no separate molecules. The series' name and static energies go by its monomer.", "rev-vdW-DF2": 92.3, "r²SCAN-D4": 104.2, "r²SCAN+rVV10": 115.5, "PBE0-D4": 95.3}, {"member": "Zn(tBu)2 (tBu is C[C-](C)C) in Pnma, COD 4109162", "note": "Free Zn(tBu)2 has 1 mode under 15 cm⁻¹ in size. Unless it's only a group's turning, such a mode swings too far in the harmonic model, and each may overstate the pressure two to four times.", "rev-vdW-DF2": 75.2, "r²SCAN-D4": 72.1, "r²SCAN+rVV10": 81.4, "PBE0-D4": 65.6}], "agreement": {"margin": 2.0, "all methods": {"on_each_member's_sign": {"agree": 4, "disagree": 0}, "on_each_pair's_order": {"agree": 5, "disagree": 0, "too_close_to_tell": 1}}, "r²SCAN-D4 against rev-vdW-DF2": {"on_each_member's_sign": {"agree": 4, "disagree": 0}, "on_each_pair's_order": {"agree": 5, "disagree": 0, "too_close_to_tell": 1}, "mean_difference": 5.85, "mean_absolute_difference_as_percent_of_the_mean_size": 10.8, "mean_absolute_difference_in_changes_between_members_as_percent_of_their_mean_size": 28.9}, "r²SCAN+rVV10 against rev-vdW-DF2": {"on_each_member's_sign": {"agree": 4, "disagree": 0}, "on_each_pair's_order": {"agree": 5, "disagree": 0, "too_close_to_tell": 1}, "mean_difference": 14.0, "mean_absolute_difference_as_percent_of_the_mean_size": 20.3, "mean_absolute_difference_in_changes_between_members_as_percent_of_their_mean_size": 32.6}, "PBE0-D4 against rev-vdW-DF2": {"on_each_member's_sign": {"agree": 4, "disagree": 0}, "on_each_pair's_order": {"agree": 5, "disagree": 0, "too_close_to_tell": 1}, "mean_difference": -1.48, "mean_absolute_difference_as_percent_of_the_mean_size": 6.3, "mean_absolute_difference_in_changes_between_members_as_percent_of_their_mean_size": 26.3}}}, {"quantity": "the temperature at which the crystal's vapour pressure is 133 Pa, in K", "methods_and_checks": ["Plane-wave PAW DFT in VASP 6.6.1, at 520 eV, without spin–orbit coupling. rev-vdW-DF2 relaxed the crystal, with its cell and in its starting symmetry unless a mode at Γ proved clearly unstable, and the free molecule. r²SCAN-D4, r²SCAN+rVV10 and, in all but the dearest crystals, PBE0-D4 are single points on those structures. The compound is taken to stay this crystal and to evaporate whole: melting, other crystal forms, the loss of a ligand and decomposition weren't calculated, so a value doesn't show that it can be sublimed. Every method shares rev-vdW-DF2's harmonic vibrations. The crystal has no thermal expansion or disorder, which overstates the entropy of sublimation and the pressure. The gas is ideal, with one conformer and any mirror image. Above its melting point the real pressure is the liquid's, which is lower. In a check against measurements, rev-vdW-DF2 met our marks for enthalpies and temperatures, but missed our mark for changes between like compounds. They're mostly halides, carbonyls, cyclopentadienyls and β-diketonates, with no amide or alkoxide. Some vibrations, single points and gases' shapes were redone after its first scores. On 69 measured crystals the enthalpy's mean error was 13% in rev-vdW-DF2, 13% in r²SCAN-D4, 19% in r²SCAN+rVV10 and 11% in PBE0-D4, with biases of +8%, +3%, +17% and +3%. Part of that is the measurements', as two of one compound differ by 13% on average, in the 39 that have several. In rev-vdW-DF2 the change between 92 like pairs was off by 14 kJ/mol (81% of its mean size), with the right sign in 40 of the 53 changes of 10 kJ/mol or more. On 29, the kelvins at which a measured pressure is reached were off by 8%, 12%, 8% and 12%, in that order of methods, and the pressures by a mean 1.0, 1.6, 1.0 and 1.7 powers of ten. For the 16 metal-organics, hypothetical packings included, log10 of the calculated pressure over the measured one averaged +1.2, +1.9, +0.1 and +2.4, and 9 M(acac)3's entropies of sublimation were 12 to 20% too high, which r²SCAN+rVV10's high enthalpies offset. Hypothetical packings were off by 24% in 25 enthalpies and 15% in 6 temperatures, in rev-vdW-DF2. The worst temperature, ZrBr4's, was off by -44%."], "members": [{"member": "Zn(Me)2 (Me is [CH3-]) in P2_1/c, COD 1543061", "note": "Free Zn(Me)2 has 1 mode under 15 cm⁻¹ in size. Unless it's only a group's turning, such a mode swings too far in the harmonic model, and each may overstate the pressure two to four times.", "rev-vdW-DF2": 182.0, "r²SCAN-D4": 220.0, "r²SCAN+rVV10": 241.0, "PBE0-D4": 194.0}, {"member": "Zn(Et)2 (Et is C[CH2-]) in I4_1md, COD 1543059", "rev-vdW-DF2": 243.0, "r²SCAN-D4": 268.0, "r²SCAN+rVV10": 298.0, "PBE0-D4": 235.0}, {"member": "Zn(tBu)2 (tBu is C[C-](C)C) in Pnma, COD 4109162", "note": "Free Zn(tBu)2 has 1 mode under 15 cm⁻¹ in size. Unless it's only a group's turning, such a mode swings too far in the harmonic model, and each may overstate the pressure two to four times.", "rev-vdW-DF2": 286.0, "r²SCAN-D4": 274.0, "r²SCAN+rVV10": 312.0, "PBE0-D4": 248.0}], "agreement": {"margin": 5.0, "all methods": {"on_each_member's_sign": {"agree": 3, "disagree": 0}, "on_each_pair's_order": {"agree": 3, "disagree": 0}}, "r²SCAN-D4 against rev-vdW-DF2": {"on_each_member's_sign": {"agree": 3, "disagree": 0}, "on_each_pair's_order": {"agree": 3, "disagree": 0}, "mean_difference": 17.0, "mean_absolute_difference_as_percent_of_the_mean_size": 10.5, "mean_absolute_difference_in_changes_between_members_as_percent_of_their_mean_size": 48.1}, "r²SCAN+rVV10 against rev-vdW-DF2": {"on_each_member's_sign": {"agree": 3, "disagree": 0}, "on_each_pair's_order": {"agree": 3, "disagree": 0}, "mean_difference": 46.7, "mean_absolute_difference_as_percent_of_the_mean_size": 19.7, "mean_absolute_difference_in_changes_between_members_as_percent_of_their_mean_size": 31.7}, "PBE0-D4 against rev-vdW-DF2": {"on_each_member's_sign": {"agree": 3, "disagree": 0}, "on_each_pair's_order": {"agree": 3, "disagree": 0}, "mean_difference": -11.3, "mean_absolute_difference_as_percent_of_the_mean_size": 8.2, "mean_absolute_difference_in_changes_between_members_as_percent_of_their_mean_size": 48.1}}}]}